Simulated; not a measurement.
{"formula": "PtRhO4", "space_group": "P2/m", "property": "Bader charges", "method": {"name": "r²SCAN, with Bader's analysis of the density", "program": "our DFT code", "known_error": "In our tests on over 100 crystals, our DFT code's and VASP's mean charges of an element differed by 0.01 e in the median, and by about 0.3 e at most, in perchlorates, where our DFT code's match a calculation with all the electrons."}, "notes": ["A Bader charge is not an oxidation state: in a salt it's usually smaller, and in an alloy it also counts how the atoms share the space.", "Our own script averages the atoms' charges, and gives any maximum of the density on a bond between two like atoms of a non-metal or metalloid to those atoms.", "Electrons between the atoms, as in an electride, count as an atom's unless the density has a maximum there.", "The values leave out spin–orbit coupling.", "The remaining notes are on the crystal's structure and ground state.", "Without a U, r²SCAN can turn an insulating oxide or halide with moments into a metal.", "The magnetic orders were compared without spin–orbit coupling, which is strong on Rh, and can change which is lowest.", "r²SCAN can give a metal moments that are too large, or that the real one lacks, and can choose the wrong order."], "caution": "The crystal's structure or ground state is in some doubt; see the notes after the results.", "structure": {"cell": {"a": 4.426, "b": 3.119, "c": 4.594, "beta": 90.11}, "sites": [["Pt", "1a", 0, 0, 0], ["Rh", "1h", 0.5, 0.5, 0.5], ["O", "2m", 0.2817, 0, 0.3341], ["O", "2n", 0.2238, 0.5, 0.836]], "relaxed_in": "r²SCAN", "starting_structure": "a calculated one from the Open Quantum Materials Database"}, "values": {"mean_charges_e": {"Pt": 1.77, "Rh": 1.67, "O": -0.86}, "mean_basin_volumes_Å3": {"Pt": 12.1, "Rh": 10.9, "O": 10.1}}, "ground_state": {"method": "r²SCAN", "program": "our DFT code", "energy_above_hull_meV_per_atom": 11, "magnetic_order": "ferromagnetic", "kind_of_order_is_decided_in_this_method": false}, "notes_on_the_results": {"notes": ["The remaining notes are on the crystal's structure and ground state.", "The magnetic order is undecided, since the lowest states are too close to rank with confidence."]}, "run_times": {"this_property": ["Our DFT code, r²SCAN single point with Bader charges (6 atoms, 1,408 k-points, spin-polarised): 25 s on 16 vCPUs (AMD EPYC)."]}}